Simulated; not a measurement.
{"formula": "SrLaMgRuO6", "space_group": "Pc", "property": "altermagnetism and spin splitting", "method": {"name": "r²SCAN", "program": "dft", "known_error": "Its classing of a given order agreed with a second analysis for all 137 antiferromagnets in our tests, so it is as sure as the calculated order and structure."}, "notes": ["The remaining notes are on the crystal's structure and ground state.", "r²SCAN can choose the wrong magnetic order, or give one to a crystal that really has none."], "caution": "The crystal's structure or ground state is in some doubt; see the notes after the results.", "structure": {"cell": {"a": 5.578, "b": 5.581, "c": 9.638, "beta": 125.26}, "sites": [["Sr", "2a", 0, 0.2258, 0], ["La", "2a", 0.4902, 0.2804, 0.5006], ["Mg", "2a", 0.7459, 0.2472, 0.2502], ["Ru", "2a", 0.2462, 0.2494, 0.75], ["O", "2a", 0.0103, 0.4689, 0.7818], ["O", "2a", 0.0745, 0.0278, 0.2865], ["O", "2a", 0.4304, 0.4816, 0.2159], ["O", "2a", 0.485, 0.0398, 0.713], ["O", "2a", 0.5471, 0.2641, 0.9928], ["O", "2a", 0.9294, 0.2413, 0.5064]], "relaxed_in": "r²SCAN", "starting_structure": "a calculated one from the Materials Project"}, "values": {"is_altermagnet": false, "largest_spin_moment_within_a_sphere_μB": 1.54, "best_other_order_less_best_altermagnet_meV_per_magnetic_atom": -2.6}, "ground_state": {"method": "r²SCAN", "program": "dft", "energy_above_hull_meV_per_atom": 0, "magnetic_order": "antiferromagnetic"}, "notes_on_the_results": {"notes": ["In the calculated order, spins are opposed in 2/3 of the Ru–Ru pairs at 5.57 Å and in all at 7.87 Å. The real crystal's pattern can be another.", "It isn't an altermagnet, since a translation takes one spin's atoms to the other's, which makes the two spins' bands the same at every k-point. Of the orders that were searched, the best altermagnet lies 2.6 meV per Ru higher. That compares the best order of each sort on the structure and k-points of the search's rougher runs, and so leaves out what each gains by relaxing. The two oppose about the same shares of the near pairs of spins, so a list of orders by those shares may show them as one.", "The remaining notes are on the crystal's structure and ground state.", "Without a U, the gap in r²SCAN of a compound with moments on an open d shell can be several times too narrow.", "The ground state leaves out spin–orbit coupling, which is strong on Ru, and can change or remove the moments, and with them the order and any gap."]}}